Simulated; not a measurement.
{"material": "amorphous Zn₅₄Ga₄₆ oxide", "nominal_atomic_percent": {"Ga": 20.63, "O": 55.16, "Zn": 24.22}, "how_its_cells_were_made": "The learned potential PET-MAD-S 1.6 cooled 6 melts of about 97 atoms (starting temperature 2800 to 3300 K) at 63 to 180 K/ps, with its pressure corrected to DFT's, to 45% of their starting temperature, and then to 300 K in a few ps. VASP, in r²SCAN+rVV10 without spin, then relaxed each glass's atoms and volume at 0 K. Springs kept the hot anions from pairing. So fast a quench leaves more disorder than a real glass has, and the composition may really crystallise or unmix.", "cell": "Number 4 of 6. One cell's values scatter about the glass's.", "atoms_in_the_cell": {"Ga": 20, "O": 53, "Zn": 23}, "structure": {"method": "A learned potential's quench, last relaxed in r²SCAN+rVV10 by our DFT code.", "cubic_cell_side_angstrom": 10.644, "positions_angstrom": {"Ga": [[2.18, 8.0, 4.94], [4.84, 9.09, 6.05], [0.54, 3.5, 0.09], [9.98, 3.59, 6.59], [8.23, 9.03, 4.99], [6.09, 3.44, 5.25], [6.47, 0.69, 4.25], [1.15, 0.82, 1.84], [7.66, 10.19, 9.53], [4.49, 0.53, 1.51], [1.38, 1.69, 6.94], [4.92, 8.83, 2.99], [5.08, 6.11, 4.7], [2.57, 3.9, 8.42], [4.17, 1.56, 6.49], [9.19, 5.01, 1.63], [8.18, 7.35, 10.11], [4.99, 2.71, 10.43], [9.62, 0.38, 7.23], [7.18, 2.43, 7.97]], "O": [[5.89, 10.46, 2.63], [0.83, 9.69, 1.55], [8.35, 3.75, 7.37], [7.86, 3.79, 1.32], [8.25, 0.11, 3.92], [0.27, 4.37, 1.73], [0.84, 3.34, 7.6], [5.77, 7.29, 3.42], [3.85, 9.24, 4.43], [8.1, 0.82, 8.18], [7.38, 2.51, 4.26], [8.06, 0.34, 0.5], [7.01, 7.73, 0.83], [8.51, 7.24, 5.86], [2.34, 4.11, 3.56], [0.45, 7.39, 8.4], [1.3, 1.85, 0.3], [0.75, 7.0, 3.92], [10.05, 1.77, 6.03], [1.48, 4.75, 9.77], [8.76, 8.47, 3.19], [2.02, 6.78, 0.97], [1.18, 9.53, 4.53], [5.15, 4.3, 3.76], [5.71, 2.59, 6.91], [9.56, 3.24, 9.95], [2.99, 2.04, 8.07], [2.54, 9.63, 9.58], [3.1, 5.01, 7.06], [4.1, 7.05, 9.5], [8.55, 5.62, 3.21], [4.15, 9.14, 1.33], [2.71, 8.21, 6.7], [5.13, 2.44, 1.66], [9.4, 9.53, 6.32], [6.3, 5.17, 5.77], [0.01, 4.52, 5.15], [0.7, 0.27, 7.93], [6.67, 2.72, 9.68], [6.48, 9.72, 5.33], [4.92, 1.68, 4.67], [7.67, 6.22, 8.75], [0.05, 1.71, 2.99], [3.94, 4.03, 9.83], [5.28, 7.36, 6.42], [2.94, 0.99, 2.53], [4.39, 10.5, 7.11], [9.46, 6.22, 0.22], [6.06, 9.39, 9.34], [4.27, 0.98, 10.36], [2.51, 1.66, 5.53], [8.84, 8.81, 9.22], [3.24, 6.46, 4.47]], "Zn": [[2.54, 0.17, 4.3], [6.54, 3.6, 2.59], [8.21, 2.22, 0.29], [2.3, 8.72, 0.66], [0.61, 6.54, 10.08], [9.24, 1.67, 4.23], [7.48, 7.06, 2.59], [8.05, 10.0, 2.1], [1.88, 5.89, 2.71], [3.76, 6.77, 7.62], [3.24, 5.7, 10.51], [3.8, 2.85, 3.25], [4.36, 10.13, 9.01], [0.09, 8.75, 3.11], [8.55, 4.63, 9.21], [7.01, 6.46, 6.96], [2.24, 4.89, 5.37], [0.55, 3.46, 3.49], [1.54, 8.94, 8.06], [5.32, 8.04, 10.55], [9.7, 6.22, 4.65], [2.19, 0.89, 9.57], [9.52, 7.93, 7.49]]}}, "density": {"method": "The volume that VASP's r²SCAN+rVV10 gave after the learned potential's quench.", "known_error": "It was 4% from the measured density (root mean square) in 45 oxide glasses and dense films.", "g_per_cm3": 5.16}, "thermal_conductivity": {"method": "Calculated by the harmonic theory of Allen and Feldman, in r²SCAN+rVV10 without spin, by our plane-wave PAW DFT code. That relaxed the cell's atoms again at its volume, to 0.003 eV/Å, and found its force constants by perturbation theory, at 500 eV and Γ. They were interpolated to 4×4×4 wavevectors, with the long-ranged forces of the Born charges. A mode's diffusivity sums its couplings to the others by the heat flux, and we gave that sum's delta function a Gaussian's standard deviation of 1 meV, which is four spacings of the lower half of the modes. The modes have Bose–Einstein statistics, and the structure is frozen at every temperature. Anharmonicity, the long free paths of sound waves, any electrons' heat and a film's interfaces are left out.", "known_error": "It usually reads low, and it failed its check on films. For about 55 bulk oxide glasses at room temperature, it gave a median 0.8 of the measured value, and 0.65 to 1.1 for eight in ten. About a quarter of those were measured as diffusivities, which we multiplied by our own heat capacities. For 19 oxide and nitride films the median was 0.8 too, but that range was 0.5 to 1.6, and it predicted the changes between one laboratory's films no better than assuming none. In–Zn and In–Ga–Zn oxides read 0.45 to 0.75, and no oxide of Hf or Zr could be checked. Other temperatures are nearly unchecked, and the cold values can be much lower still, as Si₃N₄'s was at 100 K.", "at_300_k_w_per_m_k": 0.79, "along_x_y_and_z_at_300_k_w_per_m_k": [0.758, 0.824, 0.788], "by_temperature_w_per_m_k": {"100 K": 0.472, "150 K": 0.606, "200 K": 0.692, "250 K": 0.75, "300 K": 0.79, "400 K": 0.839, "500 K": 0.866, "600 K": 0.882}}, "dielectric_response": {"method": "Perturbation theory in r²SCAN+rVV10 by our DFT code, on a shifted 2×2×2 mesh, with the ions' part from the harmonic modes at Γ. One soft mode can dominate that part in a cell.", "known_error": "These weren't themselves checked against measurements. In 356 oxide cells both constants were a median 2% above those of a method in VASP, whose static constant erred by about 25% against measured oxides. That one was 1.6 to 1.8 times too high for five of nine films with much La or Zr, and only 0.4 to 0.6 of the four highest measured constants, those of Nb₂O₅, SrTa₂O₆, LaLuO₃ and a bismuth borate.", "electronic_dielectric_constant": 3.71, "static_dielectric_constant": 10.7, "mean_born_charges_e": {"Ga": 2.83, "O": -1.97, "Zn": 2.08}}, "notes_on_the_results": {"remarks": ["1 of the 6 melts showed Bragg peaks at first, and ended amorphous only when cooled again, faster."]}, "run_times": ["r²SCAN+rVV10 relaxation, perturbation theory with a field and Allen–Feldman sums in our DFT code (96 atoms): 592 s on 16 vCPUs (AMD EPYC)."]}